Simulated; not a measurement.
{"formula": "Cu3SbSe4", "space_group": "I-42m", "property": "shifts of the vibrations at Γ with pressure", "method": {"name": "harmonic modes at Γ, from force constants by perturbation theory in r²SCAN, in cells with 2% less and more volume, with the shape and atoms relaxed", "program": "The DFT code, with our own scripts for the modes and their slopes", "known_error": "In our only test on a metal, Sb, the slope was nearly twice the measured one, while in 14 insulators without moments, half of 62 measured slopes, all under 10 cm⁻¹ per GPa, were met within 0.4."}, "notes": ["A Grüneisen parameter is −d ln ν/d ln V, and a slope is that times the frequency over the bulk modulus, both at zero pressure and 0 K.", "In our tests, two codes' Grüneisen parameters differed by up to 0.15 for lines above 170 cm⁻¹, and mostly by up to 0.4 for those from 90 to 150, and none under 90 was compared. For a line near 90 cm⁻¹ that pressure softens fast, they were −5.9 and −4.4.", "The k-points can move a metal's low modes far: in our tests a denser mesh raised one by half in one metal, and made a large imaginary one real in another.", "The values leave out spin–orbit coupling.", "The remaining notes are on the crystal's structure and ground state.", "r²SCAN puts Cu's and Ag's filled d levels too high, so such a compound's gap is typically 0.6 to 1.1 eV too narrow, and can close."], "caution": "Some of these results are doubtful; see the notes after them.", "values": {"highest_mode_slope_cm-1_per_GPa": 4.6, "highest_mode_gruneisen_parameter": 1.46, "least_gruneisen_parameter_of_modes_from_50_cm-1": -1.9, "modes": [{"frequency_cm-1": 60, "symmetry": "E", "allowed_in": "Raman and infrared", "gruneisen_parameter": -1.9, "slope_cm-1_per_GPa": -1.8, "kinetic_energy_and_motion": "Cu 50%, Se 38%"}, {"frequency_cm-1": 72, "symmetry": "B1", "allowed_in": "Raman", "gruneisen_parameter": -0.5, "slope_cm-1_per_GPa": -0.5, "kinetic_energy_and_motion": "Cu 72%, Se 28%"}, {"frequency_cm-1": 77, "symmetry": "E", "allowed_in": "Raman and infrared", "gruneisen_parameter": -0.5, "slope_cm-1_per_GPa": -0.6, "kinetic_energy_and_motion": "Cu 41%, Se 39%, Sb 20%"}, {"frequency_cm-1": 82, "symmetry": "B2", "allowed_in": "Raman and infrared", "gruneisen_parameter": -0.1, "slope_cm-1_per_GPa": -0.2, "kinetic_energy_and_motion": "Se 36%, Sb 32%, Cu 32%"}, {"frequency_cm-1": 143, "symmetry": "E", "allowed_in": "Raman and infrared", "gruneisen_parameter": 2.4, "slope_cm-1_per_GPa": 5.2, "kinetic_energy_and_motion": "Cu 92%; stretches Cu–Se"}, {"frequency_cm-1": 146, "symmetry": "B2", "allowed_in": "Raman and infrared", "gruneisen_parameter": 2.3, "slope_cm-1_per_GPa": 5.0, "kinetic_energy_and_motion": "Cu 89%; stretches Cu–Se"}, {"frequency_cm-1": 151, "symmetry": "A1", "allowed_in": "Raman", "gruneisen_parameter": 1.6, "slope_cm-1_per_GPa": 3.8, "kinetic_energy_and_motion": "Se 100%"}, {"frequency_cm-1": 173, "symmetry": "A2", "allowed_in": "neither Raman nor infrared", "gruneisen_parameter": 1.76, "slope_cm-1_per_GPa": 4.6, "kinetic_energy_and_motion": "Se 100%"}, {"frequency_cm-1": 180, "symmetry": "B2", "allowed_in": "Raman and infrared", "gruneisen_parameter": 2.8, "slope_cm-1_per_GPa": 7.7, "kinetic_energy_and_motion": "Se 53%, Cu 47%; stretches Cu–Se"}, {"frequency_cm-1": 181, "symmetry": "E", "allowed_in": "Raman and infrared", "gruneisen_parameter": 2.69, "slope_cm-1_per_GPa": 7.4, "kinetic_energy_and_motion": "Se 52%, Cu 48%; stretches Cu–Se"}, {"frequency_cm-1": 182, "symmetry": "A1", "allowed_in": "Raman", "gruneisen_parameter": 1.65, "slope_cm-1_per_GPa": 4.6, "kinetic_energy_and_motion": "Se 100%"}, {"frequency_cm-1": 191, "symmetry": "E", "allowed_in": "Raman and infrared", "gruneisen_parameter": 2.42, "slope_cm-1_per_GPa": 7.0, "kinetic_energy_and_motion": "Se 60%, Cu 29%; stretches Cu–Se"}, {"frequency_cm-1": 197, "symmetry": "E", "allowed_in": "Raman and infrared", "gruneisen_parameter": 1.74, "slope_cm-1_per_GPa": 5.2, "kinetic_energy_and_motion": "Se 54%, Sb 36%"}, {"frequency_cm-1": 201, "symmetry": "B1", "allowed_in": "Raman", "gruneisen_parameter": 2.28, "slope_cm-1_per_GPa": 7.0, "kinetic_energy_and_motion": "Se 72%, Cu 28%; stretches Cu–Se"}, {"frequency_cm-1": 206, "symmetry": "B2", "allowed_in": "Raman and infrared", "gruneisen_parameter": 1.46, "slope_cm-1_per_GPa": 4.6, "kinetic_energy_and_motion": "Se 52%, Sb 46%"}], "bulk_modulus_GPa": 66, "percent_change_of_axes_for_1_percent_of_volume": {"a": 0.33, "c": 0.34}}, "structure": {"cell": {"a": 5.665, "c": 11.284}, "sites": [["Cu", "2a", 0, 0, 0], ["Cu", "4d", 0, 0.5, 0.25], ["Sb", "2b", 0, 0, 0.5], ["Se", "8i", 0.2343, 0.2343, 0.1336]], "relaxed_in": "r²SCAN", "starting_structure": "a measured one from the Crystallography Open Database"}, "ground_state": {"method": "r²SCAN", "program": "dft", "energy_above_hull_meV_per_atom": 0, "magnetic_order": "none"}, "notes_on_the_results": {"notes": ["If it's really a metal, free electrons largely hide the infrared lines.", "A separate calculation of its harmonic spectrum, by frozen waves, found no imaginary mode at its own wavevectors.", "The remaining notes are on the crystal's structure and ground state.", "Learned potentials relaxed some other structures of this formula and put them higher, and DFT didn't calculate them, so one may still be lower."]}, "run_times": {"this_property": ["r²SCAN relaxation in a fixed cell, 5 runs (8 atoms, 600 k-points): from 13 s (1 step) to 24 s (3 steps) on 16 vCPUs (AMD EPYC), summing to 86 s.", "r²SCAN DFPT Γ-point phonons with their ground state, 3 runs (8 atoms, 600 k-points): 18 to 25 min each on 16 vCPUs (AMD EPYC), summing to 62 min.", "Together these used 17 vCPU-hours."]}}